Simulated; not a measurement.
{"material": "amorphous Ge₄₃Se₂₀Te₂₀S₁₇", "family": "infrared chalcogenide glasses", "design": {"base": "Ge", "second": "Te", "second_percent": 20, "third": "S", "third_percent": 17, "fourth": "Se", "fourth_percent": 20}, "nominal_atomic_percent": {"Ge": 43.0, "S": 17.0, "Se": 20.0, "Te": 20.0}, "method": "One cell of this glass, which learned potentials quenched from the melt and DFT then relaxed. One cell's values scatter about the glass's. The melts were cooled under a load, which was chosen to bring six trial glasses near their measured densities. So fast a quench leaves more disorder than a real glass has, and the composition may really crystallise or unmix. VASP then calculated the cells in r²SCAN+rVV10 at one k-point, without spin. A cell counts as relaxed if no force is over 0.15 eV/Å. A learned potential proposes how the ions follow a strain or a field, and directions in which it slides are pinned. That can leave one cell's modulus a fifth too high. The moduli are Voigt's averages, an upper bound. Neighbours are counted within 0.4 Å of the sum of their covalent radii but not across four-membered rings, and their means are over the atoms. The mean bond length averages each kind of bond's median. The formation energy is from the elements' crystals and molecules, whose runs had their own cutoff and k-meshes, with no correction. The electrons' responses are plain r²SCAN's. The spectrum is of independent electrons on a finer mesh, with the empty bands raised by HSE06's shift. Tauc's line is fitted where α is 100,000 to 400,000 per cm. The index is at 1550 nm, from that spectrum alone. The index leaves out the defects' absorption, below the Tauc gap or under 0.25 eV in r²SCAN. A nearly gapless cell's index can be a fifth from the others'.", "check_against_measurements": {"summary": "Against measurements on chalcogenide films and glasses, this method's mean error, and its root-mean-square error in a change, were: density 3% low and 4% (32 cases, and 1 with no value); Young's modulus 14% low and 20% (32 cases); index 7% high and 11% (18 cases); dielectric constant κ 4% high and 24% (8 cases, and 2 with no value); Tauc gap 22% low and 29% (27 cases). Over amorphous materials of all sorts, they were 1% high and 2% for 50 bond lengths, and 1% high and 13% for 53 coordination numbers. Between like materials the Tauc gap did no better than predicting no change. There were too few cases to judge dielectric constant κ. No formation energy or thermal conductivity was compared.", "properties": {"density": {"bar": "met", "least_change_taken_as_resolved": "10%"}, "Young's modulus": {"bar": "missed, with an error in a change of 20%, against a bar of 13% and 44% for predicting no change", "least_change_taken_as_resolved": "22%"}, "refractive index": {"bar": "missed, with an error in a change of 11%, against a bar of 3.5% and 22% for predicting no change", "least_change_taken_as_resolved": "13%"}, "mean bond length": {"bar": "missed, with an error in a change of 2.7% among films, against a bar of 2% and 22% for predicting no change", "least_change_taken_as_resolved": "4%"}, "mean coordination number": {"bar": "missed, with an error in a change of 13% (15% among films), against a bar of 10% and 69% for predicting no change", "least_change_taken_as_resolved": "17%"}}, "failed": {"Tauc gap, between like materials": "an error in a change of 29%, against a bar of 9% and 24% for predicting no change"}}, "atoms_in_the_cell": {"Ge": 43, "S": 17, "Se": 20, "Te": 20}, "density_g_per_cm3": 4.505, "youngs_modulus_gpa": 23.898, "mean_coordination": 2.86, "mean_bond_length_angstrom": 2.468, "formation_energy_ev_per_atom": -0.099, "static_dielectric_constant": 15.453, "refractive_index": 3.268, "tauc_gap_ev": 0.836, "bulk_modulus_gpa": 17.019, "shear_modulus_gpa": 9.438, "electronic_dielectric_constant": 9.549, "hse06_gap_between_levels_at_gamma_ev": 1.038, "failures": [], "structure_from_the_learned_potential": {"cubic_cell_side_angstrom": 14.203, "positions_angstrom": {"Ge": [[12.473, 12.771, 13.955], [1.952, 6.08, 7.401], [7.442, 11.702, 4.142], [10.661, 2.415, 5.806], [7.616, 12.169, 9.85], [8.966, 8.287, 5.119], [0.225, 14.151, 10.816], [8.036, 8.519, 8.917], [4.369, 1.158, 9.601], [9.868, 4.129, 14.014], [3.565, 3.222, 12.312], [2.501, 11.586, 4.699], [10.541, 5.861, 10.762], [4.957, 3.596, 1.233], [1.793, 0.727, 0.983], [4.877, 10.428, 0.416], [5.143, 10.252, 11.242], [2.406, 7.081, 9.675], [7.228, 2.83, 2.003], [11.152, 4.641, 3.058], [1.91, 10.841, 2.359], [0.871, 12.382, 6.447], [5.18, 10.474, 6.819], [2.406, 3.948, 5.172], [9.253, 7.287, 1.859], [10.181, 13.275, 5.488], [11.847, 13.869, 7.287], [2.462, 6.369, 2.622], [5.242, 4.754, 9.453], [12.605, 7.126, 11.134], [11.211, 6.693, 7.356], [14.072, 8.917, 7.824], [1.876, 1.109, 8.149], [5.321, 13.818, 2.519], [2.468, 6.56, 12.494], [7.269, 2.605, 11.355], [3.758, 1.564, 2.209], [10.727, 13.333, 11.402], [0.313, 8.089, 0.031], [8.733, 4.184, 3.493], [1.772, 12.465, 0.454], [6.651, 1.708, 5.563], [4.745, 5.185, 13.354]], "S": [[6.337, 4.833, 11.65], [7.375, 10.857, 11.609], [1.906, 8.776, 12.864], [4.568, 5.256, 2.648], [10.971, 1.666, 7.869], [8.566, 3.405, 5.644], [8.662, 5.973, 0.089], [10.387, 3.887, 11.86], [1.232, 3.926, 7.1], [10.984, 4.916, 8.804], [3.733, 9.552, 2.106], [3.207, 3.74, 10.131], [0.225, 1.814, 9.535], [8.923, 9.338, 1.569], [7.207, 0.871, 3.257], [1.431, 9.154, 9.343], [10.706, 0.867, 4.219]], "Se": [[6.298, 2.477, 8.821], [1.1, 5.845, 0.368], [12.036, 8.555, 9.178], [5.595, 8.685, 13.26], [0.163, 7.211, 6.251], [11.404, 6.966, 2.805], [11.864, 3.705, 1.001], [10.546, 11.651, 13.085], [4.696, 12.693, 4.646], [0.169, 11.637, 13.091], [12.36, 8.227, 13.223], [13.896, 0.245, 6.125], [1.039, 4.454, 3.324], [8.575, 6.892, 7.271], [8.769, 14.188, 10.438], [7.763, 6.358, 3.62], [2.989, 9.639, 5.921], [13.335, 10.72, 6.408], [3.736, 12.116, 13.362], [8.476, 2.187, 0.061]], "Te": [[9.006, 10.777, 8.093], [0.385, 5.538, 10.768], [6.861, 11.997, 1.32], [12.158, 0.887, 12.706], [8.793, 7.747, 11.275], [12.872, 12.939, 2.327], [4.006, 5.885, 5.795], [12.506, 4.074, 5.173], [7.831, 13.683, 6.563], [10.137, 11.203, 3.982], [5.123, 1.099, 12.244], [3.277, 1.525, 4.833], [6.5, 9.253, 4.71], [1.278, 2.174, 13.082], [12.368, 12.497, 9.507], [1.921, 12.594, 8.802], [14.092, 9.219, 2.358], [5.422, 8.55, 8.856], [13.959, 1.247, 2.462], [5.243, 12.792, 9.03]]}}, "structure_relaxed_by_dft": {"cubic_cell_side_angstrom": 14.22, "positions_angstrom": {"Ge": [[12.461, 12.898, 13.947], [2.104, 6.163, 7.386], [7.448, 11.629, 4.07], [10.661, 2.427, 5.841], [7.58, 12.281, 9.81], [8.988, 8.274, 5.168], [0.157, 14.166, 10.725], [8.026, 8.529, 8.939], [4.312, 1.072, 9.756], [9.935, 4.011, 14.017], [3.513, 3.239, 12.46], [2.512, 11.611, 4.717], [10.585, 5.878, 10.763], [5.114, 3.559, 1.201], [1.793, 0.708, 0.994], [4.845, 10.451, 0.396], [5.061, 10.342, 11.205], [2.465, 7.081, 9.727], [7.368, 2.783, 1.973], [11.236, 4.594, 3.056], [1.905, 10.823, 2.402], [0.856, 12.376, 6.466], [5.353, 10.505, 6.795], [2.575, 4.037, 5.107], [9.302, 7.237, 1.798], [10.079, 13.313, 5.435], [11.773, 13.825, 7.238], [2.561, 6.375, 2.565], [5.099, 4.753, 9.549], [12.635, 7.138, 11.162], [11.242, 6.713, 7.37], [14.096, 8.894, 7.886], [2.043, 1.101, 8.252], [5.363, 13.795, 2.492], [2.438, 6.613, 12.552], [7.243, 2.666, 11.396], [3.843, 1.537, 2.104], [10.665, 13.438, 11.367], [0.248, 8.078, 0.082], [8.813, 4.188, 3.497], [1.706, 12.463, 0.526], [6.63, 1.752, 5.479], [4.71, 5.237, 13.452]], "S": [[6.253, 4.903, 11.711], [7.302, 10.972, 11.572], [1.851, 8.827, 12.983], [4.661, 5.144, 2.693], [10.995, 1.636, 7.884], [8.604, 3.454, 5.666], [8.54, 5.67, 0.291], [10.395, 3.886, 11.83], [1.547, 3.974, 7.125], [11.059, 4.921, 8.811], [3.747, 9.56, 2.113], [3.096, 3.791, 10.304], [0.253, 1.825, 9.438], [9.019, 9.242, 1.273], [7.259, 0.814, 3.249], [1.465, 9.133, 9.396], [10.687, 0.916, 4.213]], "Se": [[6.146, 2.446, 8.902], [1.039, 5.829, 0.374], [12.026, 8.573, 9.199], [5.564, 8.74, 13.215], [0.137, 7.139, 6.363], [11.475, 6.917, 2.729], [11.924, 3.579, 1.01], [10.506, 11.79, 13.082], [4.706, 12.695, 4.616], [0.105, 11.663, 13.152], [12.311, 8.211, 13.255], [13.814, 0.128, 6.066], [1.078, 4.521, 3.338], [8.563, 6.878, 7.313], [8.701, 0.109, 10.452], [7.848, 6.402, 3.641], [3.065, 9.732, 6.039], [13.343, 10.701, 6.483], [3.715, 12.227, 13.477], [8.594, 2.028, 0.03]], "Te": [[8.932, 10.814, 8.056], [0.392, 5.537, 10.788], [6.896, 11.943, 1.291], [12.148, 0.963, 12.607], [8.758, 7.695, 11.296], [12.862, 13.064, 2.313], [4.064, 6.109, 5.622], [12.546, 4.066, 5.219], [7.776, 13.787, 6.6], [10.141, 11.25, 3.878], [5.168, 1.157, 12.383], [3.38, 1.575, 4.724], [6.501, 9.149, 4.63], [1.235, 2.088, 13.086], [12.266, 12.481, 9.479], [1.852, 12.592, 8.865], [14.096, 9.199, 2.431], [5.411, 8.584, 8.882], [14.042, 1.299, 2.553], [5.178, 12.847, 8.985]]}}, "run_times": ["melt and quench on a learned NEP in LAMMPS, and an anneal on PET-MAD-S 1.6, 6 runs (100 atoms): 1,062 to 1,440 s each on 4 vCPUs (AMD EPYC).", "r²SCAN+rVV10 relaxation in VASP, 6 runs (100 atoms): 547 to 1,139 s each on 16 vCPUs (AMD EPYC, Intel Xeon).", "r²SCAN response to a field in VASP, 4 runs (100 atoms): 1,588 to 3,705 s each on 16 vCPUs (AMD EPYC, Intel Xeon).", "r²SCAN+rVV10 force constants in VASP, 4 runs (100 atoms): 409 to 715 s each on 16 vCPUs (AMD EPYC, Intel Xeon).", "r²SCAN+rVV10 elastic constants in VASP, 6 runs (100 atoms): 826 to 1,251 s each on 16 vCPUs (AMD EPYC, Intel Xeon).", "HSE06 levels in VASP, 4 runs (100 atoms): 188 to 462 s each on 16 vCPUs (AMD EPYC, Intel Xeon).", "r²SCAN optical spectrum in VASP, 4 runs (100 atoms): 416 to 670 s each on 16 vCPUs (AMD EPYC, Intel Xeon)."]}